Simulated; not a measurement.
{"material": "amorphous SiO₂/largely crystalline HfO₂ with an oxide layer of 75% Sr and 25% Zr", "family": "dipole layers between amorphous silica and largely crystalline hafnia", "design": {"dopant": "Sr", "codopant": "Zr", "share": 25}, "added_cations_1e14_per_cm2": {"Sr": 5.44, "Zr": 1.81}, "method": "Learned potentials made this structure. NEP89 quenched the two films, and PET-MAD relaxed them, and then, with every mass set to 25 u, melted the middle of the stack at 5000 K, held it at 3200 K for 4.5 ps, cooled it to 1400 K in 9 ps and then to 100 K, and relaxed it. r²SCAN at 500 eV (PAW, Γ point, dipole correction) then relaxed it for up to 12 steps, towards 0.12 eV/Å. Atoms tagged 0 stayed where the potentials put them, and those tagged 2 moved as one body. The undoped stacks' and crystalline oxides' values were calculated beforehand in the DFT code, with the same PAW files. A threshold shift is the vacuum step of a blank, which is the same stack with a layer of HfO₂, less this stack's.", "check_against_measurements": "This method missed its check: for six elements, differences between mean shifts were 0.32 V off, where 0.25 was allowed and predicting no change gives 0.44. That supports a large change's direction, and not its size. The other quantities are unchecked. Measured with Sr alone, in other stacks: the most negative of five caps of unknown dose (Kirsch et al., Applied Physics Letters, 2008), whose shifts were 0.25 to 0.6 V in size (Sivasubramani et al., VLSI Symposium 2007). No measured shift was compared for Zr.", "limits": "There is no silicon channel, gate metal or fixed charge, and the layer was put at the interface by hand. The potentials have no explicit long-range electrostatics. PET-MAD's energies favour large dipoles more than r²SCAN's do, so it probably exaggerates differences between layers. The slab's free faces can set its gap. The melt's height is fixed by an assumed volume for each oxide, which the added thickness mostly repeats.", "note": "This is one small glass. Its step scatters from glass to glass by 0.6 to 1.2 V, depending on the layer, so only the mean of many is a prediction. A state's shares are as the DFT code divides it among the atoms, and another division would give other shares.", "zero_of_the_shifts": "The blank only adds HfO₂ to HfO₂, which should shift nothing, yet its vacuum step lies 0.26 ± 0.05 V from that of the stack with no layer, for an unknown cause. So the zero of these shifts is unsure by about that much, and those from the blank were mostly more negative than the measured ones.", "threshold_shift_of_all_cells_V": {"mean": -1.057, "standard_error": 0.075, "cells": 128, "mean_from_the_stack_with_no_layer": -0.793}, "r2SCAN": {"vacuum_step_hafnia_less_silica_eV": -1.028, "slab_gap_eV": 4.354, "highest_filled_state_shares": {"Si": 0.0, "O": 0.95, "Hf": 0.05, "Zr": 0.0, "Sr": 0.0}, "lowest_empty_state_shares": {"Si": 0.01, "O": 0.39, "Hf": 0.36, "Zr": 0.23, "Sr": 0.01}, "threshold_shift_V": -0.599, "largest_force_left_eV_per_angstrom": 0.065, "dopants": {"Sr": {"effective_coordination_number": 5.91, "oxygen_bond_angstrom": 2.541, "share_of_its_oxygens_on_Si": 0.52, "share_of_its_oxygens_on_Hf": 0.61}, "Zr": {"effective_coordination_number": 4.6, "oxygen_bond_angstrom": 2.062, "share_of_its_oxygens_on_Si": 0.38, "share_of_its_oxygens_on_Hf": 0.5}}, "Si_O_Si_bridges": 42, "oxygens_on_one_Si": 12, "O_O_bonds": 0}, "structure_from_the_learned_potentials": {"cell_angstrom": [10.5, 10.5, 29.0], "elements": "Si Si O O Si O O Si O Si Si Si O O O O Si Si O O O O Si O O O O O Si O Si O O O O O Si O Si O Si O O O O O O O O O Si O Si Si Si Si O Si O O O O O Si Si O O O O O O Si O O O O O O Hf O O O O O Hf O O Hf O Hf O O Hf O O O Hf Hf O Hf Hf O O Hf O O O O Hf Hf O Hf Hf Hf O O O O Hf O O O O O O O Hf O Hf Hf O O Hf O O O O Hf Hf Hf O Hf O O Zr Sr Sr O O Sr Zr O O O O Sr Sr O Sr O O O", "tags": "100111101110010111010010101001011010100111000111111010001110000100111010112212212112222221111121121222211212222121211112221111112122212121211122111111111111111111", "positions_angstrom": [[8.268, 2.401, 11.445], [10.06, 7.42, 6.268], [2.42, 7.739, 7.407], [3.734, 8.113, 9.722], [1.012, 1.61, 14.906], [0.646, 3.486, 9.404], [6.196, 5.578, 10.094], [6.4, 3.985, 6.815], [5.629, 10.36, 10.619], [2.445, 1.609, 12.006], [4.118, 6.79, 16.145], [7.18, 6.887, 5.962], [9.618, 8.591, 7.32], [4.041, 1.232, 12.264], [2.889, 2.609, 8.331], [0.769, 9.334, 9.786], [0.572, 3.609, 11.013], [7.498, 4.769, 9.56], [6.654, 5.325, 5.872], [0.253, 5.111, 11.473], [2.307, 5.9, 5.611], [6.117, 7.909, 5.232], [4.994, 5.042, 11.077], [0.992, 3.598, 6.805], [4.06, 4.237, 10.011], [8.722, 7.001, 5.403], [9.854, 7.599, 11.08], [6.251, 1.048, 8.379], [8.091, 9.01, 7.685], [5.395, 4.284, 12.414], [3.432, 8.661, 8.257], [2.075, 0.81, 10.639], [1.774, 1.257, 13.47], [0.709, 1.144, 8.252], [9.893, 2.585, 11.49], [4.889, 4.062, 7.384], [9.406, 6.055, 11.307], [2.571, 5.163, 8.086], [4.986, 8.916, 5.857], [1.934, 7.646, 11.58], [1.569, 0.125, 9.231], [0.408, 9.529, 12.487], [0.806, 8.001, 5.364], [0.138, 6.085, 7.029], [6.625, 2.439, 6.234], [3.48, 5.38, 15.526], [7.993, 0.977, 10.624], [8.808, 5.645, 9.829], [10.028, 0.922, 14.832], [7.543, 3.457, 10.499], [3.502, 7.775, 11.258], [2.778, 10.134, 8.25], [0.609, 8.575, 11.236], [1.266, 2.675, 8.14], [3.678, 4.028, 8.451], [6.469, 0.862, 6.754], [4.319, 6.456, 11.663], [4.955, 10.362, 12.083], [7.755, 2.157, 12.921], [7.447, 4.266, 8.014], [7.717, 10.283, 6.698], [4.834, 8.659, 7.463], [3.55, 8.438, 5.17], [6.882, 0.265, 9.671], [1.484, 5.181, 6.86], [7.299, 7.582, 7.448], [1.974, 3.132, 11.729], [7.71, 9.458, 9.184], [1.828, 0.744, 16.032], [5.354, 0.035, 5.829], [3.976, 9.047, 12.203], [2.321, 7.546, 5.792], [10.278, 7.082, 18.858], [4.34, 0.407, 15.057], [3.629, 4.348, 23.779], [6.075, 7.843, 23.827], [7.668, 0.789, 20.023], [6.394, 6.091, 22.015], [7.511, 0.843, 22.294], [7.99, 9.076, 15.179], [3.674, 6.088, 21.818], [0.047, 9.582, 18.255], [2.376, 5.931, 18.127], [8.928, 9.59, 21.818], [7.512, 4.342, 22.301], [8.882, 7.843, 23.775], [3.628, 0.844, 23.77], [2.263, 7.84, 22.296], [6.07, 0.838, 23.819], [6.068, 9.744, 15.282], [7.987, 9.833, 17.995], [0.509, 5.755, 16.383], [9.067, 9.667, 19.725], [9.904, 1.562, 17.518], [8.876, 0.845, 23.771], [2.673, 9.996, 18.096], [9.309, 10.186, 16.374], [10.176, 6.09, 23.404], [1.036, 3.168, 15.351], [2.263, 4.342, 22.301], [4.928, 9.589, 23.398], [6.393, 2.593, 22.012], [1.148, 9.591, 22.016], [6.167, 4.323, 17.546], [5.328, 9.912, 17.244], [6.074, 4.338, 23.83], [8.422, 5.918, 12.531], [8.922, 2.596, 21.818], [4.925, 6.089, 23.406], [2.26, 0.843, 22.299], [3.673, 2.599, 21.82], [8.948, 5.833, 19.614], [7.514, 7.84, 22.3], [3.658, 2.721, 19.707], [1.144, 6.09, 22.009], [7.802, 4.23, 20.306], [5.275, 7.662, 15.317], [2.567, 4.346, 20.249], [8.966, 2.626, 19.658], [8.88, 4.348, 23.776], [3.676, 9.588, 21.814], [1.143, 2.591, 22.009], [2.435, 0.933, 20.2], [8.009, 7.878, 20.106], [4.891, 4.302, 19.248], [5.119, 2.369, 17.107], [1.07, 0.865, 18.522], [0.162, 8.708, 15.913], [10.175, 9.59, 23.405], [3.696, 6.121, 19.617], [0.825, 7.839, 23.826], [0.819, 0.843, 23.828], [4.925, 2.591, 23.405], [4.904, 7.876, 19.565], [0.823, 4.339, 23.826], [7.684, 5.616, 18.032], [3.632, 7.842, 23.769], [3.758, 9.486, 19.733], [10.174, 2.592, 23.403], [3.764, 0.832, 16.898], [7.196, 0.834, 16.031], [6.605, 0.964, 18.08], [6.399, 9.59, 22.007], [8.922, 6.093, 21.818], [0.989, 7.6, 17.408], [2.035, 9.192, 14.323], [5.753, 2.528, 14.158], [6.716, 4.342, 15.645], [2.865, 7.808, 16.306], [6.523, 5.993, 13.78], [1.996, 4.573, 16.65], [10.02, 4.155, 18.962], [4.854, 0.905, 19.268], [7.513, 2.8, 18.142], [6.098, 10.218, 13.222], [8.698, 10.267, 12.978], [9.184, 3.722, 16.325], [10.243, 0.953, 20.039], [6.666, 7.794, 17.996], [2.47, 7.882, 20.149], [2.489, 2.478, 17.972], [4.93, 6.167, 17.453]]}, "structure_after_r2SCAN": {"cell_angstrom": [10.5, 10.5, 29.0], "elements": "Si Si O O Si O O Si O Si Si Si O O O O Si Si O O O O Si O O O O O Si O Si O O O O O Si O Si O Si O O O O O O O O O Si O Si Si Si Si O Si O O O O O Si Si O O O O O O Si O O O O O O Hf O O O O O Hf O O Hf O Hf O O Hf O O O Hf Hf O Hf Hf O O Hf O O O O Hf Hf O Hf Hf Hf O O O O Hf O O O O O O O Hf O Hf Hf O O Hf O O O O Hf Hf Hf O Hf O O Zr Sr Sr O O Sr Zr O O O O Sr Sr O Sr O O O", "tags": "100111101110010111010010101001011010100111000111111010001110000100111010112212212112222221111121121222211212222121211112221111112122212121211122111111111111111111", "positions_angstrom": [[8.222, 2.397, 11.444], [10.06, 7.42, 6.268], [2.42, 7.739, 7.407], [3.729, 8.065, 9.696], [0.822, 1.509, 14.723], [0.621, 3.495, 9.376], [6.189, 5.597, 10.08], [6.4, 3.985, 6.815], [5.551, 10.307, 10.521], [2.383, 1.591, 11.925], [3.916, 6.682, 15.911], [7.18, 6.887, 5.962], [9.618, 8.591, 7.32], [3.986, 1.236, 12.145], [2.889, 2.609, 8.331], [0.741, 9.272, 9.679], [0.54, 3.617, 10.983], [7.472, 4.746, 9.563], [6.654, 5.325, 5.872], [0.27, 5.128, 11.443], [2.307, 5.9, 5.611], [6.117, 7.909, 5.232], [4.983, 5.05, 11.058], [0.992, 3.598, 6.805], [4.063, 4.231, 10.0], [8.722, 7.001, 5.403], [9.783, 7.578, 10.994], [6.251, 1.048, 8.379], [8.091, 9.01, 7.685], [5.386, 4.285, 12.382], [3.432, 8.661, 8.257], [2.005, 0.765, 10.594], [1.676, 1.198, 13.34], [0.709, 1.144, 8.252], [9.842, 2.616, 11.452], [4.889, 4.062, 7.384], [9.4, 6.025, 11.266], [2.571, 5.163, 8.086], [4.986, 8.916, 5.857], [1.865, 7.609, 11.511], [1.533, 0.09, 9.19], [0.333, 9.529, 12.345], [0.806, 8.001, 5.364], [0.138, 6.085, 7.029], [6.625, 2.439, 6.234], [3.278, 5.284, 15.286], [7.933, 0.962, 10.63], [8.816, 5.569, 9.802], [9.864, 0.793, 14.613], [7.464, 3.422, 10.483], [3.438, 7.742, 11.222], [2.778, 10.134, 8.25], [0.549, 8.54, 11.133], [1.266, 2.675, 8.14], [3.678, 4.028, 8.451], [6.469, 0.862, 6.754], [4.274, 6.445, 11.645], [4.859, 10.346, 11.975], [7.728, 2.139, 12.919], [7.447, 4.266, 8.014], [7.717, 10.283, 6.698], [4.834, 8.659, 7.463], [3.55, 8.438, 5.17], [6.85, 0.245, 9.659], [1.484, 5.181, 6.86], [7.299, 7.582, 7.448], [1.946, 3.121, 11.663], [7.71, 9.453, 9.183], [1.617, 0.652, 15.862], [5.354, 0.035, 5.829], [3.871, 9.047, 12.138], [2.321, 7.546, 5.792], [10.052, 6.995, 18.598], [4.133, 0.274, 14.849], [3.41, 4.259, 23.507], [5.856, 7.754, 23.555], [7.457, 0.7, 19.764], [6.175, 6.002, 21.743], [7.292, 0.754, 22.022], [7.794, 8.944, 14.979], [3.454, 5.998, 21.546], [-0.143, 9.48, 18.002], [2.151, 5.829, 17.874], [8.709, 9.501, 21.546], [7.293, 4.253, 22.029], [8.663, 7.754, 23.503], [3.409, 0.754, 23.498], [2.044, 7.751, 22.024], [5.85, 0.749, 23.548], [5.89, 9.652, 15.091], [7.788, 9.734, 17.757], [0.304, 5.673, 16.116], [8.871, 9.563, 19.467], [9.683, 1.451, 17.272], [8.657, 0.756, 23.499], [2.48, 9.903, 17.849], [9.128, 10.068, 16.16], [9.957, 6.001, 23.132], [0.806, 3.067, 15.138], [2.044, 4.253, 22.029], [4.709, 9.499, 23.126], [6.174, 2.504, 21.74], [0.929, 9.502, 21.744], [5.966, 4.228, 17.34], [5.141, 9.831, 17.034], [5.854, 4.249, 23.558], [8.42, 5.872, 12.483], [8.703, 2.507, 21.546], [4.706, 6.0, 23.134], [2.041, 0.754, 22.027], [3.454, 2.51, 21.548], [8.744, 5.734, 19.353], [7.295, 7.751, 22.028], [3.428, 2.639, 19.452], [0.925, 6.001, 21.737], [7.591, 4.132, 20.032], [5.089, 7.572, 15.12], [2.333, 4.257, 19.979], [8.768, 2.53, 19.396], [8.661, 4.259, 23.504], [3.457, 9.499, 21.542], [0.924, 2.502, 21.737], [2.216, 0.848, 19.933], [7.791, 7.788, 19.846], [4.67, 4.206, 19.013], [4.925, 2.304, 16.837], [0.874, 0.768, 18.262], [-0.027, 8.608, 15.662], [9.956, 9.501, 23.133], [3.476, 6.02, 19.348], [0.606, 7.749, 23.554], [0.6, 0.754, 23.556], [4.706, 2.502, 23.133], [4.69, 7.773, 19.31], [0.604, 4.25, 23.554], [7.474, 5.541, 17.792], [3.413, 7.752, 23.497], [3.554, 9.38, 19.472], [9.955, 2.502, 23.131], [3.576, 0.754, 16.681], [7.009, 0.742, 15.806], [6.414, 0.874, 17.851], [6.18, 9.5, 21.735], [8.703, 6.004, 21.546], [0.782, 7.494, 17.161], [1.914, 9.123, 14.164], [5.642, 2.462, 14.05], [6.563, 4.272, 15.458], [2.678, 7.71, 16.086], [6.518, 5.984, 13.727], [1.774, 4.482, 16.394], [9.804, 4.055, 18.684], [4.631, 0.844, 18.989], [7.31, 2.708, 17.888], [6.019, 10.206, 13.081], [8.582, 10.142, 12.82], [8.964, 3.6, 16.053], [10.036, 0.855, 19.78], [6.454, 7.7, 17.75], [2.246, 7.802, 19.86], [2.282, 2.405, 17.715], [4.714, 6.062, 17.227]]}, "run_times": ["melt and quench of 2 cells with the learned potential PET-MAD, 64 runs (162 atoms): 3,407 to 6,170 s each on 4 vCPUs (AMD EPYC).", "r²SCAN relaxation, 128 runs (162 atoms): 111 to 1,262 s each on 16 vCPUs (AMD EPYC, Intel Xeon).", "HSE06 single point, 4 runs (162 atoms): 439 to 702 s each on 16 vCPUs (AMD EPYC)."]}